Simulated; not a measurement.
{"formula": "Rb2Hg3S4", "space_group": "Ibam", "property": "point defect", "of": {"defect": "interstitial Hg"}, "method": {"name": "r²SCAN+rVV10 supercell at one k-point, searched from several starting structures in PBEsol, corrected for its size, and set against HSE06's band edges", "program": "VASP 6.6.1, with our DFT code for the band edges and the permittivity, and pydefect 0.10.1 for the correction"}, "notes": ["Charges from +2 to 0 were calculated, in a supercell of 54 atoms whose images lie 11.3 Å apart. There, at one mean-value k-point, away from Γ, VASP relaxed seven defect structures with PBEsol, and then, with r²SCAN+rVV10, the best at each charge that the defect held. A relaxation stops, often at its first step in the second functional, once it is predicted to gain under 4 meV more in the first or 8 meV in the second, and that gain is counted. One that runs out of steps may have up to 50 meV left. The size correction (after Kumagai and Oba) uses a static permittivity of 9 to 28 by axis.", "Only its likeliest places were calculated, so a lower one may have been missed. Only the nearest neighbours are listed, so longer bonds may be left out. HSE06 often makes so wide a gap too narrow, by a few tenths of an eV or, in the widest, by over 2 eV, so levels may lie further from one edge or both than is given, and one just inside the true gap may be missed. The edges' error also passes into the formation energies of charged states, and of those with a shallow or localised carrier.", "The remaining notes are on the crystal's structure and ground state.", "The gap in r²SCAN+rVV10 is typically 20 to 30% too narrow, by our tests."], "caution": "Some of these results are doubtful; see the notes after them.", "structure": {"cell": {"a": 6.2, "b": 11.28, "c": 14.029}, "sites": [["Rb", "8j", 0.2379, 0.3797, 0], ["Hg", "4a", 0, 0, 0.25], ["Hg", "8g", 0, 0.3435, 0.25], ["S", "16k", 0.2256, 0.1316, 0.1354]], "relaxed_in": "r²SCAN+rVV10", "starting_structure": "a calculated one from the Open Quantum Materials Database"}, "values": {"host_band_gap_eV": 2.73, "stable_charges": [2, 0], "further_charges_may_be_stable": true, "transition_levels": [{"charges": "+2/0", "above_valence_band_eV": 1.55, "below_conduction_band_eV": 1.17}], "formation_energy_with_fermi_level_at_valence_band_top_eV": {"+2": -1.05, "0": 2.06}, "formation_energy_with_fermi_level_in_mid_gap_eV": 1.68, "growth_for_these_energies": {"favours_the_defect": "most", "chemical_potentials_from_elements_at_0_K_eV": {"Hg": 0.0}, "in_equilibrium_with": ["elemental Hg"]}, "opposite_growth": {"chemical_potentials_from_elements_at_0_K_eV": {"Hg": -0.46}, "in_equilibrium_with": ["solid Rb₂S₅ from the Materials Project", "solid Rb₂S₃ from the Materials Project"], "adds_to_formation_energy_eV": 0.46}}, "ground_state": {"method": "r²SCAN+rVV10", "program": "our DFT code", "energy_above_hull_meV_per_atom": 0, "magnetic_order": "none"}, "notes_on_the_results": {"notes": ["Aligned by the mean electrostatic potential, HSE06's valence-band top lies 0.39 eV below r²SCAN+rVV10's, and its conduction-band bottom 0.24 eV above r²SCAN+rVV10's, whose gap is 2.11 eV with the supercell's settings. These values leave out spin–orbit coupling, which hardly changes the ground state's gap. Unless it is said below, a deep level stays put while those edges move, so its depth changes by that edge's shift.", "The level (+2/0) takes more than one electron at once (negative U), and there the charge +1 lies 0.15 eV higher with its electron self-trapped (and its self-interaction taken out).", "At a charge of +2, it has 2 S at 2.33 Å, and one Hg atom has moved 1.1 Å away from it. At a charge of 0, it has 4 S at 2.90 to 3.10 Å and 2 Rb at 3.00 to 3.20 Å, and one Rb atom has moved 1.5 Å away from it.", "The following capture's numbers are only for information, and aren't settled, since one of its two states is never stable. At a charge of +1 the defect can capture a hole from the valence-band top, which frees 1.70 eV. The atoms then move, by 16.9 amu^½ Å in mass-weighted distance, and give 1.09 eV to phonons, so the emission peaks at 0.62 eV. Of that relaxation, 0.27 eV is the correction for the cell's size, mostly for the ions' polarisation beyond it. The motion and its forces are only those within the cell. By the forces that set off that motion, the phonons' mean energy is 18 meV, and so the Huang–Rhys factor is 61. That makes the band 0.33 eV wide at half its height in the cold, and 0.57 eV at 300 K. The two states' parabolas cross 0.09 eV up, which is the classical barrier to capture without light. Any error in HSE06's gap passes into these energies. This capture is at the level (+2/+1), 1.70 eV above the valence-band top and 1.02 eV below the conduction-band bottom. That isn't among the levels above, since the state at a charge of +1 misses being stable by 0.15 eV where it comes nearest. In that state the electron traps itself. 31% of its orbital is on one Hg, with 43% in all on three S nearby. The Hg's 3 bonds to S, of 2.42 to 2.64 Å, lengthen by between 0.10 and 0.87 Å. The Hg moves 0.36 Å out of the plane of those three.", "No run was made at a negative charge, since the search stops where PBEsol shows no level of the defect's own for more electrons, so such a state isn't ruled out.", "With the Fermi level at the valence-band top, the formation energy is 0.66 eV at a charge of +1. By these runs that charge is never stable.", "With the Fermi level less than 0.52 eV above the valence-band top its energy is below zero, so it would form until it had pushed the Fermi level back."], "on_the_method": {"known_error": "This sort of defect wasn't checked systematically, but donors' levels deeper than 0.1 eV were 0.4 eV from measured ones on average, and anion vacancies' 0.6 eV; formation energies were 0.5 eV off for Schottky and Frenkel pairs, nearly all in halides, and a like calculation of neutral oxygen vacancies was 0.8 eV off."}}, "run_times": {"this_property": ["Our DFT code, r²SCAN single point, 2 runs (18 atoms): 13 s (24 k-points) and 29 s (80 k-points) on 4 vCPUs (Intel Xeon).", "Our DFT code, r²SCAN single point with band energies, 2 runs (18 atoms, 24 k-points): 11 s (bands at 33 k-points) and 16 s (bands at 59 k-points) on 16 vCPUs (Intel Xeon).", "Our DFT code, r²SCAN single point with band energies (18 atoms, 45 k-points, bands at 4 k-points): 19 s on 4 vCPUs (Intel Xeon).", "Our DFT code, HSE06 single point with band energies (18 atoms, 24 k-points, bands at 2 k-points): 3.3 min on 16 vCPUs (Intel Xeon).", "Our DFT code, r²SCAN DFPT Γ-point phonons, permittivity and Born charges with their ground state (18 atoms, 45 k-points, further k-points of its own for the field's response): 2.4 min on 16 vCPUs (Intel Xeon).", "pydefect, finite-size charge corrections, 15 runs: 2 to 5 s each on 4 vCPUs (AMD EPYC), summing to 44 s.", "Its runs, timed or not, include those on the perfect crystal, and any on an element, but not those behind its hull of competing phases."]}}